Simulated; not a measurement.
{"what": "Decomposition of Al(C2H5)2(CH3O) in the gas", "formula": "AlC5H13O", "about": "The first step by which one uncharged molecule falls into two, in the gas, which competes with atomic layer deposition. Routes of several steps, chains of radicals, reactions between molecules and those on surfaces weren't searched, and any of them can be far faster. The molecule is a precursor, a co-reactant or a possible by-product of a cycle that deposits a conductor, and may never have been made. Formulas show which atoms are joined, and no multiple bonds.", "method": {"program": "The DFT code, in Gaussian basis sets, with all electrons and scalar relativity (X2C), but for the values that are marked as in plane waves.", "search": "The learned potential OrbMol-v2 searched each species' shapes, conformers and spins. It also ranked the breaking of every bond outside a ring, and the usual eliminations, in which an atom or group moves through a ring of up to six to another that then leaves. It sought the saddles of up to six with low products. DFT followed the loss of each ligand from a metal, and what the potential found likeliest of the rest. Retro-ene steps, those that break two bonds of a ring, and most within one alkyl group weren't searched.", "structures": "The lowest few forms of each low spin, and the saddles, were relaxed in PBE0-D3(BJ), which also gave the harmonic vibrations. That used x2c-TZVPPall on C and H, and the energies' basis on other atoms.", "energies": "Single points on those structures, each with a search for lower electronic states, in x2c-TZVPPall (quadruple zeta from K on) with added diffuse functions, and with no counterpoise correction. Open shells are unrestricted, and so is a singlet where that lowers it. Each species has the spin that is lowest in ωB97M-V, which is the main method, and a saddle has the molecule's. ωB97M(2) is a double hybrid, which can fail badly for a partly filled d shell.", "CCSD(T)": "On restricted Hartree–Fock orbitals, in x2c-TZVPPall, plus MP2's change on going to x2c-QZVPPall with added diffuse functions. Hf to Hg instead have cc-pwCVTZ-PP and cc-pwCVQZ-PP, with core potentials. The valence is correlated, with any shells just under it. It isn't extrapolated to a complete basis.", "plane_waves": "Four functionals that are used on metals' surfaces are shown for comparison, and enter no rate. They are PAW single points on the same structures and spins, with 10 Å or more between periodic images, and cutoffs centred on 510 or 570 eV. RPBE has no dispersion, and optB88-vdW is close kin to rev-vdW-DF2, so their agreement shows little.", "thermal_terms": "An ideal gas of rigid rotors with unscaled harmonic vibrations, in one conformer. The entropy of modes under about 100 cm⁻¹ is damped by Grimme's formula. All the methods share these terms, and the spin–orbit shift.", "charges_and_bond_orders": "Intrinsic charges come from the DFT code's own form of intrinsic atomic orbitals, and bond orders are Wiberg–Mayer indices in similar orbitals.", "rates": "A channel with a saddle has transition-state theory's rate, with no tunnelling. One without is a rough ceiling, as no path was calculated: the equilibrium constant, times the rate at which its products would rejoin at every collision of hard spheres 5 Å across. That ceiling and kT/h cap every channel. A barrier to rejoining, a change of spin or the need to line up can make the real rate lower by powers of ten. Each is then slowed to 100 Pa of N2 by Lindemann and Hinshelwood's formula, with strong collisions and harmonic states. They're forward rates alone, and an error of 10 kJ/mol changes one 8-fold at 300 °C. The shared entropies' error can be tenfold too, and isn't in the spread."}, "check_against_measurements": "A check on 9 measured activation energies (of β-hydride elimination from alkyls of B, Al and Ga, and of the decay of SiH4, Si2H6 and GeH4) missed its marks, as only 5 gave a saddle in PBE0. With ωB97M-V added for such saddles, 9 of the same cases give one, and ωB97M-V is off by a mean of 10 kJ/mol (6.3%), and most on Si2H6, whose saddle lies under its products. Its changes between like molecules are 83% off, and too few are clear for a verdict. On 36 measured main-group bond enthalpies (nearly all to H, halogens or alkyls, and none of them to Ga or In), ωB97M-V is off by a mean of 10 kJ/mol (3.1%), and passes the marks that were set beforehand. Against 5 measured rates of silanes' and aluminium alkyls' eliminations at high pressure, the rates were off by a mean factor of 18.1 in ωB97M-V, 19.8 in PBE0-D3(BJ) and 86.0 in r²SCAN-D4. As free-energy barriers, in ωB97M-V, 8 differences between them of over 0.2 eV (0.68 on average) were 29% off, and 100% had the right sign. So ωB97M-V missed our pass mark (tenfold, with differences under 50% off and 85% right in sign). No transition metal's rate was checked, nor the slowing at low pressure.", "searched": {"starts_of_the_molecule": 36, "channels_ranked_by_the_learned_potential": 16, "saddles_sought": 6, "saddles_that_it_found": 6}, "channels": [{"reaction": "Al(C2H5)2(CH3O) → AlH(C2H5)(CH3O) + C2H4", "how": "H moves from C to Al through a ring of 4 atoms, and the bond between that Al and C breaks", "products_less_the_molecule": {"enthalpy_at_298_K_kJ_per_mol": {"ωB97M-V": 120.1, "PBE0-D3(BJ)": 133.8, "r²SCAN-D4": 126.5, "ωB97M(2)": 119.4, "CCSD(T)": 114.7}, "agreement": "They agree on its sign, and span 19 kJ/mol, or 16% of ωB97M-V's.", "the_same_in_plane_waves": {"rev-vdW-DF2": 111.9, "r²SCAN+rVV10": 127.9, "optB88-vdW": 109.8, "RPBE": 96.7}, "PBE0-D3(BJ)_entropy_at_298_K_and_1_bar_J_per_mol_K": 146}, "saddle": {"notes": "It's the lowest of 32 tries with the learned potential, refined in PBE0-D3(BJ). Only the potential's own saddle, which lies close by, was followed downhill to both sides.", "over_the_molecule": {"enthalpy_at_298_K_kJ_per_mol": {"ωB97M-V": 150.3, "PBE0-D3(BJ)": 142.7, "r²SCAN-D4": 131.3, "ωB97M(2)": 156.0, "CCSD(T)": 153.1}, "agreement": "They agree on its sign, and span 25 kJ/mol, or 16% of ωB97M-V's.", "the_same_in_plane_waves": {"rev-vdW-DF2": 127.0, "r²SCAN+rVV10": 130.3, "optB88-vdW": 126.9, "RPBE": 136.4}, "PBE0-D3(BJ)_entropy_at_298_K_and_1_bar_J_per_mol_K": -16}, "in_PBE0-D3(BJ)": {"imaginary_wavenumber_cm⁻¹": 654, "breaking": [{"bond": "C–H", "length_Å": 1.736, "PBE0_order": 0.28}, {"bond": "Al–C", "length_Å": 2.139, "PBE0_order": 0.39}], "forming": [{"bond": "Al–H", "length_Å": 1.678, "PBE0_order": 0.5}], "atoms_Å": "Al 0.000 0.000 0.000; C -1.574 0.949 -1.095; H -2.254 1.276 -0.318; H -1.944 0.230 -1.815; C -0.462 1.727 -1.407; H 1.016 1.121 -0.726; H 0.022 1.640 -2.371; H -0.282 2.664 -0.895; C 0.307 -1.793 -0.724; H 1.189 -2.208 -0.226; H -0.528 -2.436 -0.428; C 0.495 -1.828 -2.238; H 0.671 -2.841 -2.609; H 1.346 -1.218 -2.552; H -0.384 -1.447 -2.767; C -0.277 1.491 2.387; H 0.592 2.143 2.220; H -0.324 1.274 3.459; H -1.177 2.068 2.132; O -0.192 0.305 1.668"}}, "forward_rate_at_300_°C": {"log10_per_s_in_100_Pa_of_N2": {"ωB97M-V": -1.4, "PBE0-D3(BJ)": -0.7, "r²SCAN-D4": 0.3, "ωB97M(2)": -1.9, "CCSD(T)": -1.6}, "in_ωB97M-V": {"at_high_pressure": {"log10_per_s": -1.4, "Arrhenius_energy_kJ_per_mol": 156, "log10_of_the_prefactor_per_s": 12.9}, "log10_of_the_share_of_10_Pa_of_this_reactant_that_this_step_alone_would_split_at_equilibrium": 0.0}}}, {"reaction": "Al(C2H5)2(CH3O) → AlH(C2H5)2 + HCHO", "how": "H moves from C to Al through a ring of 4 atoms, and the bond between that Al and O breaks", "products_less_the_molecule": {"enthalpy_at_298_K_kJ_per_mol": {"ωB97M-V": 225.0, "PBE0-D3(BJ)": 230.9, "r²SCAN-D4": 233.3, "ωB97M(2)": 222.2, "CCSD(T)": 224.1}, "agreement": "They agree on its sign, and span 11 kJ/mol, or 5% of ωB97M-V's.", "the_same_in_plane_waves": {"rev-vdW-DF2": 215.5, "r²SCAN+rVV10": 235.9, "optB88-vdW": 216.2, "RPBE": 189.1}, "PBE0-D3(BJ)_entropy_at_298_K_and_1_bar_J_per_mol_K": 152}, "saddle": {"notes": "It's the lowest of 32 tries with the learned potential, refined in PBE0-D3(BJ). Only the potential's own saddle, which lies close by, was followed downhill to both sides. In ωB97M-V's enthalpy it lies below the separate products.", "over_the_molecule": {"enthalpy_at_298_K_kJ_per_mol": {"ωB97M-V": 185.3, "PBE0-D3(BJ)": 186.3, "r²SCAN-D4": 179.4, "ωB97M(2)": 185.6, "CCSD(T)": 187.4}, "agreement": "They agree on its sign, and span 8 kJ/mol, or 4% of ωB97M-V's.", "the_same_in_plane_waves": {"rev-vdW-DF2": 170.0, "r²SCAN+rVV10": 179.6, "optB88-vdW": 168.4, "RPBE": 171.0}, "PBE0-D3(BJ)_entropy_at_298_K_and_1_bar_J_per_mol_K": -13}, "in_PBE0-D3(BJ)": {"imaginary_wavenumber_cm⁻¹": 316, "breaking": [{"bond": "C–H", "length_Å": 2.344, "PBE0_order": 0.07}, {"bond": "Al–O", "length_Å": 2.047, "PBE0_order": 0.31}], "forming": [{"bond": "Al–H", "length_Å": 1.643, "PBE0_order": 0.77}], "atoms_Å": "Al 0.000 0.000 0.000; C -0.851 -0.770 1.599; H -0.471 -1.788 1.745; H -1.922 -0.891 1.389; C -0.671 0.039 2.883; H 0.384 0.114 3.165; H -1.051 1.059 2.773; H -1.191 -0.402 3.739; C 0.374 -1.011 -1.648; H 0.994 -0.397 -2.311; H -0.576 -1.147 -2.180; C 1.037 -2.364 -1.400; H 1.999 -2.252 -0.894; H 0.419 -3.007 -0.768; H 1.225 -2.913 -2.328; C 1.847 1.587 0.802; H 1.167 1.981 1.566; H 2.519 2.301 0.306; H -0.265 1.607 -0.215; O 1.930 0.388 0.561"}}, "forward_rate_at_300_°C": {"log10_per_s_in_100_Pa_of_N2": {"ωB97M-V": -4.3, "PBE0-D3(BJ)": -4.4, "r²SCAN-D4": -3.8, "ωB97M(2)": -4.3, "CCSD(T)": -4.5}, "in_ωB97M-V": {"at_high_pressure": {"log10_per_s": -4.3, "Arrhenius_energy_kJ_per_mol": 194, "log10_of_the_prefactor_per_s": 13.3}, "log10_of_the_share_of_10_Pa_of_this_reactant_that_this_step_alone_would_split_at_equilibrium": -4.1}}}, {"reaction": "Al(C2H5)2(CH3O) → Al(C2H5)(CH3O) + C2H5", "how": "a ligand leaves the metal", "products_less_the_molecule": {"enthalpy_at_298_K_kJ_per_mol": {"ωB97M-V": 327.1, "PBE0-D3(BJ)": 301.0, "r²SCAN-D4": 287.4, "ωB97M(2)": 323.7, "CCSD(T)": 319.2}, "agreement": "They agree on its sign, and span 40 kJ/mol, or 12% of ωB97M-V's.", "the_same_in_plane_waves": {"rev-vdW-DF2": 294.4, "r²SCAN+rVV10": 288.0, "optB88-vdW": 293.9, "RPBE": 267.7}, "PBE0-D3(BJ)_entropy_at_298_K_and_1_bar_J_per_mol_K": 191}, "ceiling_on_the_forward_rate_at_300_°C": {"log10_per_s_in_100_Pa_of_N2": {"ωB97M-V": -9.8, "PBE0-D3(BJ)": -7.4, "r²SCAN-D4": -6.2, "ωB97M(2)": -9.5, "CCSD(T)": -9.1}, "in_ωB97M-V": {"at_high_pressure": {"log10_per_s": -9.8, "Arrhenius_energy_kJ_per_mol": 327, "log10_of_the_prefactor_per_s": 20.0}, "log10_of_the_share_of_10_Pa_of_this_reactant_that_this_step_alone_would_split_at_equilibrium": -7.8}}}, {"reaction": "Al(C2H5)2(CH3O) → Al(C2H5)(CH3O)(CH2) + CH3", "how": "a covalent bond breaks", "products_less_the_molecule": {"enthalpy_at_298_K_kJ_per_mol": {"ωB97M-V": 345.9, "PBE0-D3(BJ)": 338.7, "r²SCAN-D4": 311.2, "ωB97M(2)": 349.4, "CCSD(T)": 338.6}, "agreement": "They agree on its sign, and span 38 kJ/mol, or 11% of ωB97M-V's.", "the_same_in_plane_waves": {"rev-vdW-DF2": 341.6, "r²SCAN+rVV10": 312.6, "optB88-vdW": 332.7, "RPBE": 310.1}, "PBE0-D3(BJ)_entropy_at_298_K_and_1_bar_J_per_mol_K": 164}, "ceiling_on_the_forward_rate_at_300_°C": {"log10_per_s_in_100_Pa_of_N2": {"ωB97M-V": -12.6, "PBE0-D3(BJ)": -12.0, "r²SCAN-D4": -9.4, "ωB97M(2)": -12.9, "CCSD(T)": -11.9}, "in_ωB97M-V": {"at_high_pressure": {"log10_per_s": -12.6, "Arrhenius_energy_kJ_per_mol": 350, "log10_of_the_prefactor_per_s": 19.3}, "log10_of_the_share_of_10_Pa_of_this_reactant_that_this_step_alone_would_split_at_equilibrium": -9.3}}}, {"reaction": "Al(C2H5)2(CH3O) → Al(C2H5)2 + CH3O", "how": "a ligand leaves the metal", "products_less_the_molecule": {"enthalpy_at_298_K_kJ_per_mol": {"ωB97M-V": 487.3, "PBE0-D3(BJ)": 453.7, "r²SCAN-D4": 454.7, "ωB97M(2)": 487.1, "CCSD(T)": 490.3}, "agreement": "They agree on its sign, and span 37 kJ/mol, or 7% of ωB97M-V's.", "the_same_in_plane_waves": {"rev-vdW-DF2": 457.6, "r²SCAN+rVV10": 457.8, "optB88-vdW": 459.4, "RPBE": 420.1}, "spin–orbit_shift_within_those_kJ_per_mol (only degenerate radicals' and atoms' first-order lowering)": -0.8, "PBE0-D3(BJ)_entropy_at_298_K_and_1_bar_J_per_mol_K": 166}, "ceiling_on_the_forward_rate_at_300_°C": {"log10_per_s_in_100_Pa_of_N2": {"ωB97M-V": -25.6, "PBE0-D3(BJ)": -22.5, "r²SCAN-D4": -22.6, "ωB97M(2)": -25.6, "CCSD(T)": -25.9}, "in_ωB97M-V": {"at_high_pressure": {"log10_per_s": -25.6, "Arrhenius_energy_kJ_per_mol": 489, "log10_of_the_prefactor_per_s": 19.0}, "log10_of_the_share_of_10_Pa_of_this_reactant_that_this_step_alone_would_split_at_equilibrium": -15.7}}}], "these_channels_together": {"conditions": "10 Pa of the vapour in 100 Pa of N2. In ωB97M-V at 300 °C the fastest is Al(C2H5)2(CH3O) → AlH(C2H5)(CH3O) + C2H4, which has the rate of its saddle. It's for single molecules, with no oligomer counted.", "fastest_of_them_at_300_°C": "the same in every method", "log10_of_the_forward_rate_per_s": {"100 °C": {"ωB97M-V": -9.0, "PBE0-D3(BJ)": -7.9, "r²SCAN-D4": -6.3, "ωB97M(2)": -9.8, "CCSD(T)": -9.4}, "200 °C": {"ωB97M-V": -4.4, "PBE0-D3(BJ)": -3.6, "r²SCAN-D4": -2.3, "ωB97M(2)": -5.0, "CCSD(T)": -4.7}, "300 °C": {"ωB97M-V": -1.4, "PBE0-D3(BJ)": -0.7, "r²SCAN-D4": 0.3, "ωB97M(2)": -1.9, "CCSD(T)": -1.6}, "400 °C": {"ωB97M-V": 0.7, "PBE0-D3(BJ)": 1.3, "r²SCAN-D4": 2.2, "ωB97M(2)": 0.3, "CCSD(T)": 0.5}}, "spread_across_methods_in_powers_of_ten": {"100 °C": 3.4, "200 °C": 2.7, "300 °C": 2.2, "400 °C": 1.9}, "°C_at_which_the_forward_rate_reaches_0.01_per_s": {"ωB97M-V": 275, "PBE0-D3(BJ)": 250, "r²SCAN-D4": 210, "ωB97M(2)": 295, "CCSD(T)": 285}, "°C_at_which_Al(C2H5)2(CH3O) → AlH(C2H5)(CH3O) + C2H4_alone_would_split_1%_of_10_Pa_of_its_reactant_at_equilibrium": {"ωB97M-V": 125, "PBE0-D3(BJ)": 170, "r²SCAN-D4": 145, "ωB97M(2)": 125, "CCSD(T)": 110}}, "species": [{"species": "Al(C2H5)2(CH3O)", "spin_in_ωB97M-V": "singlet", "in_PBE0-D3(BJ)": {"ligands": [{"ligand": "C2H5", "count": 2, "distances_Å": {"Al–C": [1.954]}, "summed_bond_order": 0.82, "intrinsic_charge_e": -0.36}, {"ligand": "CH3O", "count": 1, "distances_Å": {"Al–O": [1.697]}, "summed_bond_order": 0.82, "intrinsic_charge_e": -0.49}], "centre's_charge_e": {"intrinsic": 1.23, "Bader": 2.34}, "dipole_moment_D": 0.98, "highest_filled_level_eV": -6.98, "orbital_gap_eV": 6.58, "zero_point_energy_kJ_per_mol": 449.2, "entropy_at_298_K_J_per_mol_K": 443, "atoms_Å": "Al 0.000 0.000 0.000; C -0.684 1.355 -1.230; H -1.635 0.991 -1.638; H -0.014 1.380 -2.100; C -0.855 2.761 -0.656; H 0.088 3.153 -0.269; H -1.223 3.470 -1.403; H -1.559 2.770 0.178; C 0.199 -1.899 -0.449; H 1.255 -2.170 -0.331; H -0.323 -2.494 0.310; C -0.288 -2.287 -1.846; H -0.149 -3.351 -2.054; H 0.241 -1.736 -2.627; H -1.351 -2.071 -1.978; C 0.969 -0.099 2.668; H 0.307 0.044 3.528; H 1.946 0.321 2.929; H 1.098 -1.179 2.520; O 0.449 0.542 1.545"}}, {"species": "Al(C2H5)(CH3O)", "spin_in_ωB97M-V": "doublet", "in_PBE0-D3(BJ)": {"ligands": [{"ligand": "C2H5", "count": 1, "distances_Å": {"Al–C": [1.982]}, "summed_bond_order": 0.86, "intrinsic_charge_e": -0.32}, {"ligand": "CH3O", "count": 1, "distances_Å": {"Al–O": [1.695]}, "summed_bond_order": 0.86, "intrinsic_charge_e": -0.49}], "centre's_charge_e": {"intrinsic": 0.81, "Bader": 1.54}, "atoms_Å": "Al 0.000 0.000 0.000; C -0.704 1.420 -1.190; H -1.671 1.074 -1.571; H -0.048 1.461 -2.067; C -0.827 2.790 -0.528; H 0.136 3.148 -0.162; H -1.215 3.539 -1.225; H -1.499 2.763 0.331; C 0.932 -0.017 2.740; H 0.224 0.137 3.559; H 1.869 0.482 3.008; H 1.132 -1.092 2.663; O 0.424 0.519 1.557"}}, {"species": "C2H5", "spin_in_ωB97M-V": "doublet", "in_PBE0-D3(BJ)": {"bond_lengths_Å": {"C–H": [1.08, 1.09, 1.1], "C–C": [1.48]}, "atoms_Å": "C 0.000 0.000 0.000; H -0.534 0.409 0.847; H -0.582 -0.301 -0.861; C 1.445 -0.302 0.085; H 1.968 0.394 0.744; H 1.925 -0.270 -0.895; H 1.629 -1.309 0.488"}}, {"species": "Al(C2H5)2", "spin_in_ωB97M-V": "doublet", "in_PBE0-D3(BJ)": {"ligands": [{"ligand": "C2H5", "count": 2, "distances_Å": {"Al–C": [1.984]}, "summed_bond_order": 0.85, "intrinsic_charge_e": -0.35}], "centre's_charge_e": {"intrinsic": 0.71, "Bader": 1.47}, "atoms_Å": "Al 0.000 0.000 0.000; C -1.220 0.244 1.545; H -0.840 -0.403 2.347; H -2.203 -0.171 1.297; C -1.346 1.685 2.040; H -0.376 2.104 2.318; H -1.764 2.341 1.272; H -1.996 1.764 2.917; C 1.224 1.495 -0.439; H 1.787 1.693 0.484; H 0.583 2.378 -0.569; C 2.173 1.340 -1.622; H 2.839 0.484 -1.492; H 2.802 2.222 -1.766; H 1.628 1.175 -2.554"}}, {"species": "CH3O", "spin_in_ωB97M-V": "doublet", "in_PBE0-D3(BJ)": {"bond_lengths_Å": {"C–H": [1.1, 1.11], "C–O": [1.35]}, "atoms_Å": "C 0.000 0.000 0.000; H 0.442 -0.913 -0.423; H -1.065 0.090 -0.254; H 0.047 -0.116 1.100; O 0.713 1.119 -0.273"}}, {"species": "Al(C2H5)(CH3O)(CH2)", "spin_in_ωB97M-V": "doublet", "in_PBE0-D3(BJ)": {"ligands": [{"ligand": "CH2", "count": 1, "distances_Å": {"Al–C": [1.927]}, "summed_bond_order": 0.91, "intrinsic_charge_e": -0.36}, {"ligand": "C2H5", "count": 1, "distances_Å": {"Al–C": [1.951]}, "summed_bond_order": 0.82, "intrinsic_charge_e": -0.37}, {"ligand": "CH3O", "count": 1, "distances_Å": {"Al–O": [1.693]}, "summed_bond_order": 0.81, "intrinsic_charge_e": -0.49}], "centre's_charge_e": {"intrinsic": 1.22, "Bader": 2.36}, "atoms_Å": "Al 0.000 0.000 0.000; C -0.859 -0.286 -1.701; H -0.344 -0.486 -2.639; H -1.938 -0.265 -1.836; C -0.990 0.339 1.646; H -0.702 -0.421 2.381; H -0.634 1.284 2.073; C -2.510 0.370 1.484; H -3.023 0.560 2.431; H -2.896 -0.575 1.095; H -2.828 1.149 0.786; C 2.715 -0.252 -0.828; H 2.342 -0.453 -1.840; H 3.366 0.626 -0.879; H 3.330 -1.105 -0.523; O 1.690 -0.042 0.094"}}, {"species": "CH3", "spin_in_ωB97M-V": "doublet", "in_PBE0-D3(BJ)": {"bond_lengths_Å": {"C–H": [1.08]}, "atoms_Å": "C 0.000 0.000 0.000; H 0.208 0.568 0.894; H -0.318 -1.029 0.076; H 0.110 0.460 -0.970"}}, {"species": "AlH(C2H5)(CH3O)", "spin_in_ωB97M-V": "singlet", "in_PBE0-D3(BJ)": {"ligands": [{"ligand": "C2H5", "count": 1, "distances_Å": {"Al–C": [1.949]}, "summed_bond_order": 0.84, "intrinsic_charge_e": -0.36}, {"ligand": "CH3O", "count": 1, "distances_Å": {"Al–O": [1.692]}, "summed_bond_order": 0.82, "intrinsic_charge_e": -0.49}, {"ligand": "H", "count": 1, "distances_Å": {"Al–H": [1.589]}, "summed_bond_order": 0.88, "intrinsic_charge_e": -0.25}], "centre's_charge_e": {"intrinsic": 1.1, "Bader": 2.32}, "atoms_Å": "Al 0.000 0.000 0.000; C -1.512 0.979 0.743; H -1.433 0.929 1.837; H -2.419 0.405 0.514; C -1.670 2.429 0.286; H -1.784 2.497 -0.798; H -0.795 3.029 0.544; H -2.542 2.908 0.738; C 2.130 0.422 -1.823; H 2.969 1.078 -1.574; H 1.948 0.505 -2.899; H 2.433 -0.611 -1.610; O 0.991 0.805 -1.110; H 0.370 -1.503 0.358"}}, {"species": "C2H4", "spin_in_ωB97M-V": "singlet", "in_PBE0-D3(BJ)": {"bond_lengths_Å": {"C–H": [1.08], "C–C": [1.32]}, "atoms_Å": "C 0.000 0.000 0.000; H 0.339 -0.491 0.905; H 0.673 0.726 -0.442; C -1.177 -0.274 -0.539; H -1.516 0.216 -1.444; H -1.849 -1.000 -0.097"}}, {"species": "AlH(C2H5)2", "spin_in_ωB97M-V": "singlet", "in_PBE0-D3(BJ)": {"ligands": [{"ligand": "C2H5", "count": 2, "distances_Å": {"Al–C": [1.962]}, "summed_bond_order": 0.83, "intrinsic_charge_e": -0.37}, {"ligand": "H", "count": 1, "distances_Å": {"Al–H": [1.596]}, "summed_bond_order": 0.91, "intrinsic_charge_e": -0.24}], "centre's_charge_e": {"intrinsic": 0.98, "Bader": 2.25}, "atoms_Å": "Al 0.000 0.000 0.000; C 1.180 1.562 0.128; H 1.445 1.683 1.187; H 0.586 2.456 -0.100; C 2.443 1.531 -0.732; H 2.205 1.461 -1.796; H 3.071 0.668 -0.496; H 3.060 2.424 -0.599; C 0.483 -1.543 -1.112; H 0.727 -1.170 -2.115; H 1.440 -1.930 -0.735; C -0.543 -2.670 -1.199; H -0.199 -3.500 -1.823; H -1.489 -2.321 -1.620; H -0.775 -3.081 -0.214; H -1.364 -0.014 0.828"}}, {"species": "HCHO", "spin_in_ωB97M-V": "singlet", "in_PBE0-D3(BJ)": {"bond_lengths_Å": {"C–H": [1.11], "C–O": [1.2]}, "atoms_Å": "C 0.000 0.000 0.000; H -0.018 0.589 0.937; H -0.346 -1.049 0.077; O 0.372 0.470 -1.035"}}], "relaxed_again_in_plane_waves": {"method": "From the same search, relaxed in rev-vdW-DF2 with the spin held, and with vibrations by finite differences. Its entropy is harmonic, at 1 bar, with softer modes raised to 50 cm⁻¹.", "species": [{"species": "Al(C2H5)2(CH3O)", "in_rev-vdW-DF2": {"spin": "singlet", "entropy_at_298_K_J_per_mol_K": 460, "wavenumbers_cm⁻¹_(imaginary_as_negative)": "26 32 76 82 82 98 150 164 190 246 284 308 484 530 611 648 716 889 911 932 940 987 998 1112 1148 1167 1183 1189 1213 1217 1370 1371 1396 1398 1438 1447 1448 1449 1455 1456 1461 2886 2900 2907 2927 2928 2930 2936 2942 2956 2980 2986 2991 3004"}}]}, "run_times": ["search over shapes, conformers and spins, with the learned potential OrbMol-v2, 11 runs (4 to 20 atoms): 10 to 154 s each on 4 vCPUs (AMD EPYC, Intel Xeon).", "rev-vdW-DF2 relaxations and vibrations in plane waves, in the DFT code (20 atoms): 2,346 s on 8 vCPUs (AMD EPYC).", "single points in four functionals in plane waves, in the DFT code, 13 runs (4 to 20 atoms): 43 to 312 s each on 8 vCPUs (AMD EPYC).", "PBE0-D3(BJ) relaxations and vibrations, in the DFT code, 2 runs (16 to 20 atoms): 115 to 122 s each on 8 vCPUs (AMD EPYC).", "single points in four functionals, with PBE0's charges and bond orders, in the DFT code, 4 runs (16 to 20 atoms): 56 to 102 s each on 8 vCPUs (AMD EPYC).", "survey of the ways to fall apart, with the learned potential OrbMol-v2 (20 atoms): 106 s on 4 vCPUs (AMD EPYC).", "CCSD(T) in a triple-zeta basis, and MP2 in a quadruple-zeta one, in the DFT code, 8 runs (13 to 20 atoms): 44 to 396 s each on 16 vCPUs (AMD EPYC).", "PBE0-D3(BJ) relaxations and vibrations, in the DFT code, 9 runs (4 to 16 atoms): 8 to 242 s each on 4 vCPUs (AMD EPYC).", "single points in four functionals, with PBE0's charges and bond orders, in the DFT code, 9 runs (4 to 16 atoms): 8 to 99 s each on 4 vCPUs (AMD EPYC).", "CCSD(T) in a triple-zeta basis, and MP2 in a quadruple-zeta one, in the DFT code, 5 runs (4 to 7 atoms): 4 to 20 s each on 4 vCPUs (AMD EPYC).", "search for a saddle point, with the learned potential OrbMol-v2, 6 runs (20 atoms): 378 to 847 s each on 4 vCPUs (AMD EPYC).", "PBE0-D3(BJ) saddle search and vibrations, in the DFT code, 2 runs (20 atoms): 81 to 85 s each on 8 vCPUs (AMD EPYC).", "single points in four functionals in plane waves, in the DFT code, in which at least one calculation stopped for want of memory (20 atoms): 85 s on 8 vCPUs (AMD EPYC).", "single points in four functionals in plane waves, in the DFT code (20 atoms): 87 s on 16 vCPUs (AMD EPYC)."]}